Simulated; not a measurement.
{"formula": "Ca4Al6O13", "space_group": "I-43m", "property": "core-level binding energy in X-ray photoemission", "of": {"line": "Ca 2p3/2"}, "method": {"name": "HSE06 without the valence electrons' spin–orbit coupling, with a core electron taken out of one atom in a supercell of 46 atoms, and the valence electrons relaxed (ΔSCF)", "program": "dft", "known_error": "In our tests without moments, this calculation in HSE06 missed 25 measured lines of B to Ti by 0.45 eV on average, mostly on the low side."}, "notes": ["The hole leaves the supercell charged. The DFT code adds 0.89 eV for its periodic images, with the electrons' permittivity of 2.6 that it gives in r²SCAN.", "Counted from the valence band's top, an energy tells as much of that top as of the atom's charge, and a spectrum that is counted from the Fermi level would lie higher.", "The energies are the calculation's own, with no measured line to set their scale. In the supercell, the DFT code's search for a lower state of the electrons was off. Satellites, vibrations and surfaces are left out.", "The remaining notes are on the crystal's structure and ground state.", "The gap in r²SCAN is typically 20 to 30% too narrow, by our tests."], "caution": "The crystal's structure or ground state is in some doubt; see the notes after the results.", "values": {"binding_energy_from_the_valence_band_top_eV": 342.84, "counted_from": "the valence band's top"}, "structure": {"cell": {"a": 8.794}, "sites": [["Ca", "8c", 0.1538, 0.1538, 0.1538], ["Al", "12d", 0.25, 0.5, 0], ["O", "2a", 0, 0, 0], ["O", "24g", 0.1396, 0.1396, 0.41]], "relaxed_in": "r²SCAN", "starting_structure": "a calculated one from the Materials Project"}, "ground_state": {"method": "r²SCAN", "program": "dft", "energy_above_hull_meV_per_atom": 38, "magnetic_order": "none"}, "notes_on_the_results": {"notes": ["The same calculation in plain r²SCAN gives 346.08 eV. Part of that difference is the core's own, and alike in all of the element's crystals.", "The remaining notes are on the crystal's structure and ground state.", "Learned potentials relaxed some other structures of this formula and put them higher, and DFT didn't calculate them, so one may still be lower."]}, "run_times": {"this_property": ["HSE06 single point (23 atoms, 16 k-points): 19 s on 16 vCPUs (AMD EPYC).", "r²SCAN DFPT permittivity and Born charges with their ground state (23 atoms, 3×3×3 k-mesh): 48 s on 16 vCPUs (Intel Xeon).", "pydefect, image-charge correction: 2 s on 4 vCPUs (AMD EPYC).", "HSE06 ΔSCF core-level binding energy from a ground state and a spin-polarised core-hole run (46 atoms, 2×2×2 k-mesh): 5.7 min on 16 vCPUs (AMD EPYC).", "r²SCAN single point (23 atoms, 16 k-points): 4 s on 4 vCPUs (AMD EPYC).", "r²SCAN ΔSCF core-level binding energy from a ground state and a spin-polarised core-hole run (46 atoms, 2×2×2 k-mesh): 16 s on 16 vCPUs (AMD EPYC).", "Together these used 1.9 vCPU-hours."]}}